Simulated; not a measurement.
{"formula": "La2RhGe3", "space_group": "Pmm2", "property": "relaxed structure and formation energy", "method": {"name": "r²SCAN", "program": "dft", "known_error": "On alloys and other crystals with few anions or none in our tests, it missed measured formation enthalpies by 0.05 eV per atom and volumes by 1.5% on average. Its competing phases and elements may have used any of our builds. Put on one zero, their energies agreed within 0.13 meV per atom in nine of ten, but about one magnetic run in fifty ended in another state."}, "notes": ["A learned potential took the relaxation's first steps, and DFT finished it. No distortion of lower symmetry was looked for, except any that an order of spins or orbitals brings, so the crystal may be unstable against one.", "The hull is built from a list of measured and predicted phases of these elements, in the same method. Most of those were relaxed by a learned potential and then loosely by DFT, which in a few left the potential's cell as it was.", "In our tests the cohesive energies of 22 transition metals missed by 0.4 eV per atom on average, and a compound carries its elements' errors in proportion.", "The states at the Fermi level are averaged over about 0.1 eV.", "A label such as La1 counts that element's sites, in the structure's order.", "The formation energy is relative to double hcp La, fcc Rh and diamond Ge."], "values": {"formation_energy_eV_per_atom": -0.922, "energy_above_hull_meV_per_atom": 48, "cohesive_energy_eV_per_atom": 5.08, "band_gap_eV": 0.0, "states_at_fermi_level_per_eV_per_atom": 0.39, "unenhanced_sommerfeld_coefficient_mJ_per_K2_per_mol_of_atoms": 0.93, "density_g_per_cm3": 7.19, "volume_Å3_per_atom": 23.03, "magnetic_order": "none", "dimensions_of_bonding": 3, "is_polar": true, "nearest_neighbours_Å": {"Rh–Ge": 2.43, "Ge–Ge": 2.5, "La–Rh": 3.19, "La–Ge": 3.2}, "neighbours": {"La1": "2 Rh at 3.19 Å and 10 Ge (4 at 3.29, 4 at 3.31 and 2 at 3.39 Å)", "La2": "8 Ge (2 at 3.20, 4 at 3.28 and 2 at 3.32 Å) and 4 Rh at 3.29 Å", "Rh": "3 Ge (1 at 2.43 and 2 at 2.45 Å) and 6 La (2 at 3.19 and 4 at 3.29 Å)", "Ge1": "1 Rh at 2.43 Å, 2 Ge at 2.54 Å and 6 La (4 at 3.28 and 2 at 3.39 Å)", "Ge2": "2 Rh at 2.45 Å, 1 Ge at 2.50 Å and 6 La (2 at 3.20 and 4 at 3.29 Å)", "Ge3": "3 Ge (1 at 2.50 and 2 at 2.54 Å) and 6 La (4 at 3.31 and 2 at 3.32 Å)"}, "lowest_mixture_of_other_formulas": [{"formula": "LaRhGe2", "space_group": "Cmcm", "share_of_atoms": 0.667, "formation_energy_eV_per_atom": -0.931, "structure_is_from": "the Materials Project"}, {"formula": "LaGe", "space_group": "Cmcm", "share_of_atoms": 0.333, "formation_energy_eV_per_atom": -0.942, "structure_is_from": "the Materials Project"}], "energy_above_that_mixture_meV_per_atom": 13}, "structure": {"cell": {"a": 4.303, "b": 4.337, "c": 7.404}, "sites": [["La", "1a", 0, 0, 0], ["La", "1b", 0, 0.5, 0.4845], ["Rh", "1c", 0.5, 0, 0.318], ["Ge", "1c", 0.5, 0, 0.6468], ["Ge", "1d", 0.5, 0.5, 0.164], ["Ge", "1d", 0.5, 0.5, 0.8263]], "relaxed_in": "r²SCAN", "before_relaxation": {"source": "a guess, made by putting other elements into another crystal's structure, and relaxing or resizing it with learned potentials", "space_group": "Pmm2", "cell": {"a": 4.268, "b": 4.357, "c": 7.37}, "sites": [["La", "1a", 0, 0, 0], ["La", "1b", 0, 0.5, 0.4862], ["Rh", "1c", 0.5, 0, 0.315], ["Ge", "1c", 0.5, 0, 0.6446], ["Ge", "1d", 0.5, 0.5, 0.166], ["Ge", "1d", 0.5, 0.5, 0.8266]]}}, "notes_on_the_results": {"notes": ["The crystal lies 48 meV per atom above another structure of this formula, one built by analogy with a form of La₂RhSi₃, in space group P6/mmm. That structure has a formation energy of −0.969 eV per atom and 22.9 Å³ per atom, and is listed with 12 atoms in its primitive cell. On its own mesh of k-points, that structure's gap is zero in r²SCAN.", "The relaxed crystal is itself among the listed phases, one built by analogy with a form of Ce₂RhGe₃.", "No lower state came from starting with parallel or opposed spins."]}, "run_times": {"relaxation_and_ground_state": ["The learned potential PET-MAD, first guess at the structure, which DFT may not use (6 atoms): 13 s on 4 vCPUs (AMD EPYC).", "r²SCAN single point, 13 runs: from 8 s (6 atoms, 216 k-points, light settings) to 57 s (12 atoms, 128 k-points, spin-polarised, light settings) on 4 vCPUs, summing to 6.8 min.", "r²SCAN relaxation (6 atoms, 280 k-points, 5 steps): 19 s on 4 vCPUs (AMD EPYC).", "r²SCAN relaxation (6 atoms, 640 k-points, 4 steps): 11 s on 16 vCPUs (AMD EPYC).", "r²SCAN single point with band energies (6 atoms, 336 k-points, bands at 282 k-points): 8 s on 16 vCPUs (AMD EPYC).", "Together these used 34 vCPU-minutes."]}}